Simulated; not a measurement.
{"formula": "AgZnGaS3", "space_group": "Cm", "property": "point defect", "of": {"defect": "Zn on Ga's site"}, "method": {"name": "HSE06 supercell at one k-point, with the atoms held where r²SCAN left them after a search in PBEsol, and corrected for its size", "program": "VASP 6.6.1, with our DFT code for the band gap and the permittivities, and pydefect 0.10.1 for the correction"}, "notes": ["Charges from +1 to −1 were calculated, in a supercell of 48 atoms whose images lie 9.5 Å apart. There, at one mean-value k-point, away from Γ, VASP relaxed eight defect structures with PBEsol, and then, with r²SCAN, the best at each charge that the defect held. A relaxation stops, often at its first step in the second functional, once it is predicted to gain under 4 meV more in the first or 8 meV in the second, and that gain is counted. One that runs out of steps may have up to 50 meV left. The size correction (after Kumagai and Oba) uses a static permittivity of 8.6 to 9.4 by axis.", "Only the nearest neighbours are listed, so longer bonds may be left out.", "The remaining notes are on the crystal's structure and ground state.", "r²SCAN puts Cu's and Ag's filled d levels too high, so such a compound's gap is typically 0.6 to 1.1 eV too narrow, and can close."], "values": {"host_band_gap_eV": 1.93, "stable_charges": [0, -1], "transition_levels": [{"charges": "0/-1", "above_valence_band_eV": 0.25, "below_conduction_band_eV": 1.68}]}, "structure": {"cell": {"a": 12.933, "b": 3.798, "c": 5.666, "beta": 115.86}, "sites": [["Ag", "2a", 0, 0, 0], ["Zn", "2a", 0.3326, 0, 0.3155], ["Ga", "2a", 0.6638, 0, 0.6643], ["S", "2a", 0.1777, 0, 0.4378], ["S", "2a", 0.4986, 0, 0.6981], ["S", "2a", 0.8182, 0, 0.0662]], "relaxed_in": "r²SCAN", "starting_structure": "a calculated one, made by putting other elements into a structure from the Materials Project or the Crystallography Open Database and relaxing it with the learned potential PET-OMat"}, "ground_state": {"method": "r²SCAN", "program": "our DFT code", "energy_above_hull_meV_per_atom": 22, "magnetic_order": "none"}, "notes_on_the_results": {"notes": ["VASP then ran HSE06 on two of the defect's structures and on the perfect cell, with the atoms held. Those are the states that were stable in r²SCAN or might become so, and the hybrid hasn't tested any other charge. The valence-band top is the perfect cell's highest level, moved by r²SCAN's step from its k-point to the true top, and the gap of 1.9 eV is HSE06's by our DFT code.", "As the Fermi level rises through the gap, the defect's charge goes from 0 to −1. (0/−1) lies 0.25 eV above the valence-band top and 1.68 eV below the conduction-band bottom. No positive state was found to be stable in the gap.", "Counting from the valence-band top, the study from r²SCAN's energies, in the same gap, has (0/−1) at 0.45 eV. Not all of that study's levels are settled.", "At a charge of −1, it has 4 S at 2.26 to 2.38 Å, where Ga had 4 S at 2.23 to 2.34 Å. At a charge of 0, with one unpaired electron and 56% of the atoms' spin on three S, it has 4 S at 2.30 to 2.37 Å, where Ga had 4 S at 2.23 to 2.34 Å."], "on_the_method": {"known_error": "This sort of defect wasn't checked systematically, but donors' levels deeper than 0.1 eV were 0.3 eV from measured ones on average, and anion vacancies' 0.5 eV."}}, "run_times": {"this_property": ["Our DFT code, r²SCAN single point (6 atoms, 64 k-points): 4 s on 4 vCPUs (AMD EPYC 9R45).", "Our DFT code, HSE06 single point with band energies (6 atoms, 135 k-points, bands at 1 k-point): 69 s on 16 vCPUs (Intel Xeon).", "Our DFT code, r²SCAN single point with band energies (6 atoms, 135 k-points, bands at 4 k-points): 13 s on 4 vCPUs (Intel Xeon).", "Our DFT code, r²SCAN DFPT Γ-point phonons, permittivity and Born charges with their ground state (6 atoms, 200 k-points, 1,372-point k-mesh for the density and further k-points of its own for the field's response): 49 s on 16 vCPUs (AMD EPYC).", "pydefect, finite-size charge corrections, 16 runs: 1 to 3 s each on 4 vCPUs, summing to 31 s.", "Its runs, timed or not, include those on the perfect crystal, and the semilocal search for the defect's structures."]}}